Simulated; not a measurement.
{"formula": "Sc3Cu4Sn2Si2", "space_group": "Immm", "property": "Mössbauer parameters", "of": {"nucleus": "119Sn"}, "method": {"name": "r²SCAN", "program": "dft", "known_error": "In our tests its isomer shifts missed 27 measured ones by 0.12 mm/s on average, and its splittings were typically a quarter off, and too large for tin(II)."}, "notes": ["The parameters are for atoms at rest. Velocities are for the γ ray of 23.87 keV. The splitting has the sign of eQVzz, for the excited level's tabulated quadrupole moment Q of −132 mb (Stone, IAEA, INDC(NDS)-0833, 2021).", "The isomer shift is against CaSnO₃ or SnO₂, from the density at the nucleus by a straight line that is fitted to the measured shifts of 27 sites. How well it ranks similar crystals hasn't been tested.", "Spin–orbit coupling is left out, which can move the gradients at and beside Sn. In our tests it moved some heavy elements' by next to nothing, and Bi's in Bi₂Se₃ by over half.", "The remaining notes are on the crystal's structure and ground state.", "r²SCAN puts grey tin, the reference for Sn, about 0.1 eV per atom too far below white tin, the metal (against the real difference in Mehl et al., arXiv:2010.07168). So a metal's formation energy can be about 0.1 eV too high for each Sn atom, as our fit to measured intermetallics also finds, with a wide scatter. That changes its energy above the hull only where elemental Sn is a competing phase."], "values": {"sites": {"Sn": {"isomer_shift_mm_per_s": 1.79, "quadrupole_splitting_mm_per_s": -0.89, "Vzz_1e21_V_per_m2": 10.2, "asymmetry": 0.56, "Vzz_axis": "along b (towards a neighbouring Sn)"}}}, "structure": {"cell": {"a": 4.045, "b": 6.709, "c": 13.603}, "sites": [["Sc", "2a", 0, 0, 0], ["Sc", "4j", 0.5, 0, 0.3669], ["Cu", "8l", 0, 0.307, 0.3142], ["Sn", "4h", 0, 0.206, 0.5], ["Si", "4i", 0, 0, 0.2162]], "relaxed_in": "r²SCAN", "starting_structure": "a calculated one from the Open Quantum Materials Database"}, "ground_state": {"method": "r²SCAN", "program": "dft", "energy_above_hull_meV_per_atom": 60, "magnetic_order": "none"}, "notes_on_the_results": {"notes": ["By Löwdin's projections, Sn's valence shell holds 1.40 s and 3.36 p electrons, of which the p orbital along the axis of Vzz holds 0.97 electrons, and the two across it 1.20 each on average. These counts move charge from anions to cations, so they compare only between sites with like neighbours, and to about 0.03 electron. In our tests such counts followed large changes of a gradient, but not always those of about 10%. In a few test crystals an s electron was worth about +3.6 mm/s of shift, and a p electron −0.4."]}, "run_times": {"this_property": ["r²SCAN single point with electric field gradients (11 atoms, 1,024 k-points): 19 s on 16 vCPUs (AMD EPYC).", "r²SCAN single point with electric field gradients (11 atoms, 480 k-points): 30 s on 4 vCPUs (AMD EPYC).", "r²SCAN single point (11 atoms, 480 k-points): 45 s on 4 vCPUs (AMD EPYC).", "Together these used 10 vCPU-minutes."]}}